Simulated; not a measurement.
{"formula": "BaCaF5", "space_group": "Pmmm", "property": "band gap", "method": {"name": "HSE06, without phonons or spin–orbit coupling", "program": "dft", "known_error": "In our tests HSE06 and r²SCAN disagreed on which magnets are half-metals, as on Co₂MnSi and Co₂FeSi, and we have no test of one spin's gap against measurement."}, "notes": ["HSE06 exaggerates a metal's splitting of the spins, and can make a half-metal of one that really has no such gap, or no moments.", "The calculation keeps the crystal's symmetry, so it could miss a gap that needs orbitals or charges to order, or atoms to pair.", "The remaining notes are on the crystal's structure and ground state.", "r²SCAN can give a metal moments that are too large, or that the real one lacks, and can choose the wrong order."], "caution": "The crystal's structure or ground state is in some doubt; see the notes after the results.", "structure": {"cell": {"a": 4.06, "b": 6.116, "c": 8.207}, "sites": [["Ba", "1a", 0, 0, 0], ["Ba", "1c", 0, 0, 0.5], ["Ca", "2t", 0.5, 0.5, 0.2287], ["F", "2o", 0.5, 0.2848, 0], ["F", "2p", 0.5, 0.3376, 0.5], ["F", "2s", 0.5, 0, 0.2823], ["F", "4u", 0, 0.3017, 0.2492]], "relaxed_in": "r²SCAN", "starting_structure": "a calculated one from the Alexandria database"}, "values": {"band_gap_eV": 0.0, "gap_of_one_spin_eV": 9.79, "sizes_of_the_largest_moments_within_atomic_spheres_μB": {"F": 0.47}}, "ground_state": {"method": "r²SCAN", "program": "dft", "energy_above_hull_meV_per_atom": 63, "band_gap_eV": 0.0, "magnetic_order": "ferromagnetic", "kind_of_order_is_decided_in_this_method": false}, "notes_on_the_results": {"notes": ["It is a half-metal in HSE06: the majority spin has a gap of 9.79 eV, with the Fermi level about 0.9 eV above the gap's lower edge.", "In r²SCAN it is a half-metal too.", "The remaining notes are on the crystal's structure and ground state.", "The crystal's relaxation began in space group P4/mmm with 7 atoms in the primitive cell, and didn't keep that symmetry.", "The magnetic order is undecided, since the lowest states are too close to rank with confidence.", "The ground state's Fermi level lies about 0.2 eV below a gap of about 0.6 eV, with 1 hole between them for every 14 atoms. The crystal's carriers and moments are those of holes in its anions' p bands. A functional without exact exchange spreads such holes too far, and so can a hybrid on the same symmetric structure. A real crystal would probably trap them, on single anions or in bonds between two, and not be a magnetic metal."]}, "run_times": {"this_property": ["HSE06 single point with band energies (14 atoms, 108 k-points, bands at 14 k-points, spin-polarised): 78 s on 16 vCPUs (AMD EPYC)."]}}